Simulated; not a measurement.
{"formula": "V3Al", "space_group": "P4/mmm", "property": "orbital make-up of the electronic states", "method": {"name": "r²SCAN, with Löwdin's projections of the states", "program": "our DFT code", "known_error": "In our tests on 61 crystals, our DFT code and VASP agreed within 0.05 eV on a centre and 1 point on a share nine times in ten, but another choice of orbitals often changes a share by 10 to 60% of itself, and typically moves a centre by 0.1 eV, or by 0.3 for an early metal's d and 0.7 for a metal's p."}, "notes": ["Our DFT code projects the states on free atoms' orbitals, made orthogonal by Löwdin's method, and our own script averages over energy, so counts and shares are approximate.", "A shell's centre is the mean energy of the middle 80% of its filled states, over all its element's atoms, and its marks are the means around their 10% and 90% points. Its count includes its share of the bonds, so a formally empty shell has one too.", "Energies are from the Fermi level, and states are counted down to −17 eV. A shell may have gaps between its marks, so its centre is a mean and needn't be a level. Weight in a distant band can pull a mark far out, and the centre too.", "Densities of states are of both spins, and are converged to about 5%, except beside narrow peaks and in dips. Those at the Fermi level are averaged over about 0.1 eV, so beside a steep edge they take in its tail.", "The rest of the states lies in shells that aren't named, such as most elements' outer s, or in no orbital, as between the atoms. Most metals' empty p shells aren't projected on, so their neighbours' counts and shares take in part of that weight.", "The remaining notes are on the crystal's structure and ground state.", "r²SCAN can give a metal moments that are too large, or that the real one lacks, and can choose the wrong order.", "r²SCAN's large moments on V made several metals' volumes over 5% too large in our tests."], "caution": "The crystal's structure or ground state is in some doubt; see the notes after the results.", "structure": {"cell": {"a": 4.235, "c": 3.167}, "sites": [["V", "1a", 0, 0, 0], ["V", "2e", 0, 0.5, 0.5], ["Al", "1c", 0.5, 0.5, 0]], "relaxed_in": "r²SCAN", "starting_structure": "a calculated one from the Alexandria database"}, "values": {"filled_shells": {"V 3d": {"electrons_per_atom": 3.9, "centre_eV": -1.58, "lower_mark_eV": -3.3, "upper_mark_eV": -0.5}, "Al 3p": {"electrons_per_atom": 2.6, "centre_eV": -2.77, "lower_mark_eV": -5.4, "upper_mark_eV": -0.8}}, "states_at_the_fermi_level_per_eV_per_atom": 0.41, "mean_states_per_eV_per_atom_in_ranges_from_the_fermi_level": {"−1.5 to 0 eV": 1.18, "−0.3 to 0 eV": 0.37, "0 to 0.3 eV": 0.5, "0 to 1.5 eV": 0.86}, "shares_at_the_fermi_level_percent": {"V 3d": 85, "Al 3p": 3, "the rest": 12}, "states_at_the_fermi_level_per_eV_per_atom_of_its_element": {"V 3d": 0.46, "Al 3p": 0.051}}, "ground_state": {"method": "r²SCAN", "program": "our DFT code", "energy_above_hull_meV_per_atom": 63, "magnetic_order": "antiferromagnetic"}, "notes_on_the_results": {"notes": ["Within 1.5 eV of the Fermi level the density of states, per eV and atom and averaged over about 0.1 eV, is highest (1.85) at −0.65 eV. It stays above half of that from −1.98 to −0.43 eV, which reaches beyond those 1.5 eV. Within 1.5 eV of the Fermi level it is lowest (0.34) at −0.20 eV.", "The remaining notes are on the crystal's structure and ground state.", "The crystal lies 63 meV per atom above another structure of this formula, one from our own calculations in space group Fm-3m."]}, "run_times": {"this_property": ["Our DFT code, r²SCAN single point with density of states (8 atoms, 486 k-points, 2,816-point k-mesh for the density of states, spin-polarised): 10 s on 16 vCPUs (AMD EPYC)."]}}